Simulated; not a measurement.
{"step": "CH2OH* → HCHO* + H*", "face": "Mo(321)", "about": "Part of a network of reactions for the thermal atomic layer deposition of Mo on itself. The slab was cut from the crystal at rev-vdW-DF2's lattice (a = 3.149 Å), and is 8.2 Å thick, with its lowest 45% of atoms held. It has narrow (110) terraces, between close-packed steps. In rev-vdW-DF2's tests of this slab with Cl, CO and an adatom, a finer k-mesh than the energies' moved an energy of adsorption by up to 0.02 eV (0.9%), a wider cell (where the site was the same) by 0.010 eV (0.5%), and more held layers by 0.007 eV (0.4%), where the percentages are of those energies' mean size.", "method": "Plane-wave PAW DFT in our DFT code. rev-vdW-DF2 made the structures and vibrations, from starts that learned potentials proposed, and r²SCAN+rVV10, optB88-vdW and RPBE are single points on those structures. optB88-vdW is close kin to rev-vdW-DF2, so their agreement shows little, and RPBE has no dispersion, so it binds large fragments too weakly. A star marks what is adsorbed. Each fragment is alone in its cell on a clean face, where a film that grows is crowded and rough. Energies are electronic, with no zero-point energy unless they say so. The slab is Mo66, with its lowest 30 atoms held, in a cell of 1.11 nm² by 25 Å, with a dipole correction. Its k-mesh is 2×2 shifted for structures and 3×3 for energies, which are extrapolated from a Gaussian smearing of 0.2 eV. Each energy had a search for lower electronic states. rev-vdW-DF2's also tested for a magnet, and the other methods have spin only where it found one. Wavenumbers are with the slab held still, so by the reduced mass the stretch of a bond to one of its atoms is too low, by up to about half where that atom is much the lighter. Reactants and products are each at their lowest found, and apart, from runs that aren't among those timed here. Atoms count as bonded within 1.22 times the sum of their covalent radii plus 0.1 Å, and hollows of different stacking aren't told apart.", "search": "The learned potential PET-MAD began 18 scans and 40 guesses with the bonds half made, and refined the lowest, which it also tried at 24 other places. Another learned potential climbed from 32 copies of the lowest tops. DFT tried 3 of the lowest paths, and a lower one may exist. Moves between sites and conformers are taken to be faster than the step. One calculator jumped between all these structures, which is the likely cause of any warning on its trajectory's energy.", "known_errors": ["Against 15 barriers of small molecules on Ru, Rh, Ir and NiAl, derived from measurements (three are those of functionals that match molecular beams, one of them RPBE), the mean absolute error was 0.41 eV (46% of the mean size) in rev-vdW-DF2, 0.50 (55%) in r²SCAN+rVV10, 0.35 (39%) in optB88-vdW and 0.16 (18%) in RPBE. On average rev-vdW-DF2 put the 7 from the gas 0.56 eV (77%) too low, the 5 splittings on the surface 0.29 eV (31%) too low and the 3 recombinations 0.28 eV (22%) too high. In rev-vdW-DF2, 29 differences between them of over 0.2 eV (0.87 on average) were 58% off, and 86% had the right sign. So rev-vdW-DF2 missed our pass mark (0.2 eV and 25%, with differences under 50% off and 85% right in sign). RPBE met it. Trends between faces are barely tested. No measured case had a halogen, a precursor or a large ligand, or was on Mo or a silicide.", "A random 162 steps were searched again on PET-MAD alone, about three times as hard and from another seed. In rev-vdW-DF2 its top was over 0.1 eV lower (about 14% of a typical barrier) in 24, and that much higher in 11. Only 10 of the lower ones were converged saddles that lead to the products, and those were at most 0.5 eV lower.", "As a test of the program alone, VASP made r²SCAN+rVV10 single points on the same structures for 1099 steps of smaller fragments without spin. Its barriers differed from our DFT code's by a mean 0.004 eV (0.6% of their mean size), and by at most 0.03."], "outcome": "The top is a saddle that was converged on DFT's forces, with a negative curvature along its mode. DFT relaxations from its two sides gave the structures before and after it. Those could stop at 0.05 eV/Å, so either may be a shelf and no true minimum.", "top_above_the_reactants_eV": {"rev-vdW-DF2": 0.54, "r²SCAN+rVV10": 0.62, "optB88-vdW": 0.61, "RPBE": 0.66, "range": "0.12 eV, 20% of their mean size (0.08 eV without RPBE)"}, "reaction_energy_eV": {"rev-vdW-DF2": -1.25, "r²SCAN+rVV10": -1.37, "optB88-vdW": -1.24, "RPBE": -1.05, "range": "0.32 eV, 26% of their mean size (0.13 eV without RPBE)", "signs": "agree"}, "rates": {"about": "By transition-state theory, at kT/h over the highest in free energy of the top and the two sides, with no tunnelling, diffusion or count of equivalent paths. Where two fragments meet, a constant is per site, and is to be multiplied by both coverages. The adsorbate's atoms vibrate harmonically on a rigid slab, with imaginary modes and those under 50 cm⁻¹ raised to that, which understates the entropy of what is loosely bound.", "°C": [200, 300, 400], "forward": {"rev-vdW-DF2_zero_point_change_to_the_top_eV": -0.22, "rev-vdW-DF2_prefactor_over_the_top_at_300_°C_per_s": "2.9e+12", "log10_rate_constant_per_s": {"rev-vdW-DF2": [9.0, 9.7, 10.1], "r²SCAN+rVV10": [8.2, 9.0, 9.6], "optB88-vdW": [8.3, 9.1, 9.7], "RPBE": [7.8, 8.6, 9.3], "range": [1.2, 1.1, 0.8], "range_without_RPBE": [0.8, 0.7, 0.5]}}, "backward": {"rev-vdW-DF2_zero_point_change_to_the_top_eV": -0.08, "rev-vdW-DF2_prefactor_over_the_top_at_300_°C_per_s": "2.0e+13", "log10_rate_constant_per_s": {"rev-vdW-DF2": [-5.1, -1.8, 0.5], "r²SCAN+rVV10": [-7.1, -3.5, -0.9], "optB88-vdW": [-5.6, -2.2, 0.1], "RPBE": [-4.2, -1.1, 1.1], "range": [2.9, 2.4, 2.0], "range_without_RPBE": [2.0, 1.7, 1.4]}}}, "in_rev-vdW-DF2": {"apart": {"CH2OH*": "C to 2 Mo; O to 1 Mo", "HCHO*": "C to 3 Mo; H to 1 Mo; O to 2 Mo", "H*": "H to 2 Mo"}, "along_the_path": {"before": {"eV_against_the_top_on_the_structures_mesh": -0.42, "parting_O4–H5_Å": 1.0, "bonded": "C to 2 Mo; O to 1 Mo"}, "top": {"eV_against_the_top_on_the_structures_mesh": 0.0, "parting_O4–H5_Å": 1.34, "bonded": "C to 2 Mo; O to 1 Mo"}, "after": {"eV_against_the_top_on_the_structures_mesh": -1.32, "parting_O4–H5_Å": 3.19, "bonded": "C to 2 Mo; O to 1 Mo; H to 3 Mo"}}, "at_the_top": {"bonds_to_the_slab_Å": {"C1–Mo(s)": [2.31, 2.31], "O4–Mo(s)": [2.12]}, "own_bonds_Å": {"C1–H2": 1.1, "C1–H3": 1.13, "C1–O4": 1.41}, "bader_charge_e": -0.76, "bader_charges_e": {"C1": 0.07, "H2": 0.05, "H3": 0.01, "O4": -0.98, "H5": 0.1}, "work_function_eV": {"clean": 4.45, "with_it": 4.39}, "d_band_centre_of_the_bonded_atoms_when_clean_eV": -0.15, "largest_move_of_a_slab_atom_Å": 0.1, "wavenumbers_cm-1": "1369i 128 158 201 374 392 541 691 788 939 1101 1137 1341 2663 2980", "structure_Å": "C1 0.00 0.00 1.75; H2 -0.39 -0.37 2.71; H3 -0.15 1.12 1.67; O4 1.36 -0.33 1.60; H5 1.85 0.25 0.49; Mo(s) -1.53 0.32 0.05; Mo(s) 0.50 -1.53 0.08"}}, "run_times": ["a search for a fragment's poses with the learned potential PET-MAD (71 atoms): 143 s on 16 vCPUs (AMD EPYC).", "a search for a step's saddles with the learned potential PET-MAD (71 atoms): 482 s on 16 vCPUs (Intel Xeon).", "rev-vdW-DF2 search for a saddle and its ends in our DFT code, with the learned potential PET-MAD choosing the steps (71 atoms): 810 s on 16 vCPUs (AMD EPYC).", "rev-vdW-DF2 relaxation of a slab in our DFT code (66 atoms): 29 s on 16 vCPUs (AMD EPYC).", "rev-vdW-DF2 single point on a slab in our DFT code, with a search for lower electronic states, 3 runs (66 to 71 atoms): 16 to 305 s each on 16 vCPUs (AMD EPYC).", "r²SCAN+rVV10 single point on a slab in our DFT code, with a search for lower electronic states, 2 runs (66 to 71 atoms): 117 to 154 s each on 16 vCPUs (AMD EPYC).", "optB88-vdW single point on a slab in our DFT code, with a search for lower electronic states, 2 runs (66 to 71 atoms): 36 to 125 s each on 16 vCPUs (AMD EPYC, Intel Xeon).", "RPBE single point on a slab in our DFT code, with a search for lower electronic states, 2 runs (66 to 71 atoms): 34 to 72 s each on 16 vCPUs (AMD EPYC, Intel Xeon).", "searches for saddles and their ends with a learned potential, and not DFT (71 atoms): 21 s on one shared H100.", "rev-vdW-DF2 force constants of an adsorbate by finite differences in our DFT code (71 atoms): 581 s on 16 vCPUs (AMD EPYC)."]}